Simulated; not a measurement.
{"formula": "HfV2B4", "space_group": "Immm", "property": "Bader charges", "method": {"name": "r²SCAN, with Bader's analysis of the density", "program": "our DFT code", "known_error": "In our tests on over 100 crystals, our DFT code's and VASP's mean charges of an element differed by 0.01 e in the median, and by about 0.3 e at most, in perchlorates, where our DFT code's match a calculation with all the electrons."}, "notes": ["Sites are numbered by element in the order of the structure's list, and are given only where an element's atoms differ by 0.05 e or more.", "A Bader charge is not an oxidation state: in a salt it's usually smaller, and in an alloy it also counts how the atoms share the space.", "Our own script averages the atoms' charges, and gives any maximum of the density on a bond between two like atoms of a non-metal or metalloid to those atoms.", "Electrons between the atoms, as in an electride, count as an atom's unless the density has a maximum there.", "The values leave out spin–orbit coupling."], "structure": {"cell": {"a": 3.053, "b": 3.211, "c": 13.476}, "sites": [["Hf", "2a", 0, 0, 0], ["V", "4j", 0.5, 0, 0.189], ["B", "4i", 0, 0, 0.4294], ["B", "4j", 0.5, 0, 0.3593]], "relaxed_in": "r²SCAN", "starting_structure": "a calculated one from the Alexandria database"}, "values": {"mean_charges_e": {"Hf": 1.7, "V": 1.11, "B": -0.98}, "charges_of_unlike_sites_e": {"B1": -0.94, "B2": -1.02}, "mean_basin_volumes_Å3": {"Hf": 10.6, "V": 9.4, "B": 9.2}}, "ground_state": {"method": "r²SCAN", "program": "our DFT code", "energy_above_hull_meV_per_atom": 93, "magnetic_order": "none"}, "run_times": {"this_property": ["Our DFT code, r²SCAN single point with Bader charges (7 atoms, 1,280 k-points): 18 s on 4 vCPUs (AMD EPYC)."]}}